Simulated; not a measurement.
{"material": "amorphous Nb₂₉Ta₂₆Ti₁₄Te₃₁ oxide", "family": "optical oxide films and glasses", "design": {"base": "Nb", "second": "Ti", "second_percent": 14, "third": "Ta", "third_percent": 26, "fourth": "Te", "fourth_percent": 31}, "nominal_atomic_percent": {"Nb": 8.85, "O": 69.47, "Ta": 7.94, "Te": 9.47, "Ti": 4.27}, "method": "One cell of this glass, which learned potentials quenched from the melt and DFT then relaxed. One cell's values scatter about the glass's. Springs kept the hot anions from pairing. So fast a quench leaves more disorder than a real glass has, and the composition may really crystallise or unmix. VASP then calculated the cells in r²SCAN+rVV10 at one k-point, without spin. A cell counts as relaxed if no force is over 0.15 eV/Å. A learned potential proposes how the ions follow a strain or a field, and directions in which it slides are pinned. That can leave one cell's modulus a fifth too high. The moduli are Voigt's averages, an upper bound. Neighbours are counted within 1.32 times the cation's usual distance to its three nearest anions, and their means are over the cations. The mean bond length averages each kind of bond's median. The formation energy is from the elements' crystals and molecules, whose runs had their own cutoff and k-meshes, with no correction. The electrons' responses are plain r²SCAN's. The spectrum is of independent electrons on a finer mesh, with the empty bands raised by HSE06's shift. Tauc's line is fitted where α is 30,000 to 200,000 per cm, and no gap is given where it ends well below the cells' lowest transitions. The index is at 633 nm, from ε∞ in a finite field, with that spectrum's dispersion.", "check_against_measurements": {"summary": "Against measurements on dense films and bulk glasses of oxides and oxynitrides, this method's mean error, and its root-mean-square error in a change, were: density 1% low and 5% (45 cases); Young's modulus 18% low and 21% (29 cases); index 1% high and 3% (34 cases); dielectric constant κ 3% low and 37% (76 cases); Tauc gap 13% low and 23% (31 cases, and 1 with no value). Over amorphous materials of all sorts, they were 1% high and 2% for 50 bond lengths, and 1% high and 13% for 53 coordination numbers. No formation energy or thermal conductivity was compared.", "properties": {"density": {"bar": "met", "least_change_taken_as_resolved": "12%"}, "Young's modulus": {"bar": "missed, with an error in a change of 21% (23% among films), against a bar of 11% and 64% for predicting no change", "least_change_taken_as_resolved": "26%"}, "refractive index": {"bar": "missed, with an error in a change of 4.1% among films, against a bar of 3.5% and 19% for predicting no change", "least_change_taken_as_resolved": "7%"}, "dielectric constant κ": {"bar": "missed, with an error in a change of 37% (45% among films), against a bar of 15% and 90% for predicting no change", "least_change_taken_as_resolved": "57%"}, "Tauc gap": {"bar": "missed, with an error in a change of 23%, against a bar of 9% and 39% for predicting no change", "least_change_taken_as_resolved": "26%"}, "mean bond length": {"bar": "missed, with an error in a change of 2.7% among films, against a bar of 2% and 22% for predicting no change", "least_change_taken_as_resolved": "4%"}, "mean coordination number": {"bar": "missed, with an error in a change of 13% (15% among films), against a bar of 10% and 69% for predicting no change", "least_change_taken_as_resolved": "17%"}}}, "atoms_in_the_cell": {"Nb": 8, "O": 68, "Ta": 8, "Te": 10, "Ti": 4}, "density_g_per_cm3": 5.704, "youngs_modulus_gpa": 68.83, "mean_coordination": 5.1, "mean_bond_length_angstrom": 1.959, "formation_energy_ev_per_atom": -2.407, "static_dielectric_constant": 19.978, "refractive_index": 2.196, "tauc_gap_ev": 3.893, "bulk_modulus_gpa": 48.753, "shear_modulus_gpa": 27.212, "electronic_dielectric_constant": 4.571, "hse06_gap_between_levels_at_gamma_ev": 4.143, "failures": [], "structure_from_the_learned_potential": {"cubic_cell_side_angstrom": 11.25, "positions_angstrom": {"Nb": [[6.963, 10.647, 5.166], [1.013, 8.164, 1.019], [2.934, 3.082, 8.113], [4.423, 1.593, 4.87], [5.439, 0.435, 8.248], [7.045, 2.516, 2.987], [7.752, 8.179, 2.66], [3.928, 3.973, 2.694]], "O": [[0.182, 10.245, 6.56], [2.898, 4.298, 9.795], [6.992, 6.326, 7.775], [11.199, 8.081, 4.839], [2.223, 3.626, 1.549], [10.824, 7.864, 11.186], [4.633, 6.902, 9.13], [4.632, 2.101, 8.505], [0.971, 6.806, 2.507], [7.42, 3.903, 7.255], [10.197, 8.4, 2.474], [1.852, 0.579, 1.058], [8.166, 8.922, 5.661], [6.666, 1.015, 1.412], [3.151, 4.925, 4.158], [3.481, 11.248, 4.253], [8.152, 3.515, 1.802], [4.209, 10.146, 1.751], [8.601, 1.322, 3.031], [1.018, 3.364, 4.152], [3.994, 9.171, 10.316], [11.068, 5.442, 4.974], [5.561, 0.772, 6.284], [9.12, 6.482, 9.696], [8.579, 0.328, 5.891], [10.651, 7.627, 7.502], [0.437, 4.787, 11.242], [6.277, 0.893, 4.03], [4.05, 10.447, 8.074], [9.713, 4.978, 7.846], [10.266, 10.84, 1.825], [8.921, 0.927, 11.234], [7.968, 9.575, 1.043], [1.529, 4.023, 6.986], [8.398, 3.397, 9.768], [7.802, 10.013, 3.486], [8.219, 7.111, 0.936], [4.059, 4.819, 7.336], [3.393, 2.312, 6.166], [5.222, 0.118, 10.33], [6.005, 5.648, 5.424], [5.258, 3.198, 4.112], [8.657, 6.859, 3.751], [1.311, 9.519, 2.712], [1.842, 9.576, 0.173], [9.223, 10.158, 8.126], [3.186, 2.179, 3.19], [6.866, 8.195, 10.071], [4.423, 7.888, 6.909], [6.617, 5.32, 10.194], [1.824, 6.661, 6.095], [0.428, 1.004, 3.586], [7.82, 3.529, 4.514], [5.409, 9.557, 4.841], [6.618, 10.078, 7.261], [1.878, 1.876, 8.728], [6.086, 7.737, 2.697], [1.951, 8.47, 8.182], [10.189, 5.1, 2.443], [3.912, 5.274, 1.321], [5.562, 3.228, 1.746], [10.865, 1.795, 6.016], [2.496, 9.229, 5.488], [2.183, 6.925, 0.077], [3.905, 1.505, 0.536], [10.969, 2.627, 1.653], [10.154, 1.318, 8.544], [7.213, 0.954, 8.849]], "Ta": [[5.175, 6.225, 7.145], [1.633, 4.929, 5.397], [10.618, 6.657, 3.552], [1.069, 8.463, 6.438], [1.494, 1.901, 2.193], [2.273, 5.031, 0.12], [3.494, 10.695, 0.23], [10.117, 0.264, 6.995]], "Te": [[5.66, 1.89, 0.032], [5.666, 6.856, 10.74], [10.583, 2.477, 4.292], [8.738, 8.359, 10.86], [9.874, 4.058, 0.931], [7.773, 5.0, 5.72], [10.795, 6.223, 8.748], [10.876, 9.965, 3.429], [3.708, 9.409, 3.968], [8.035, 8.802, 7.523]], "Ti": [[8.694, 1.619, 9.592], [7.946, 4.908, 8.817], [3.7, 8.695, 8.562], [8.528, 0.119, 1.579]]}}, "structure_relaxed_by_dft": {"cubic_cell_side_angstrom": 11.138, "positions_angstrom": {"Nb": [[6.869, 10.548, 5.093], [1.01, 8.126, 0.978], [2.798, 2.907, 8.074], [4.306, 1.565, 4.767], [5.426, 0.449, 8.138], [6.973, 2.534, 2.983], [7.747, 8.046, 2.636], [3.854, 3.982, 2.655]], "O": [[0.201, 10.195, 6.516], [2.871, 4.197, 9.637], [6.832, 6.199, 7.729], [0.012, 8.053, 4.806], [2.123, 3.687, 1.535], [10.698, 7.825, 11.04], [4.487, 6.699, 9.046], [4.628, 2.125, 8.379], [1.062, 6.764, 2.44], [7.28, 3.819, 7.228], [10.171, 8.326, 2.463], [1.814, 0.594, 0.899], [8.064, 8.811, 5.549], [6.576, 1.016, 1.412], [3.163, 4.978, 4.091], [3.377, 11.104, 4.186], [8.082, 3.541, 1.817], [4.174, 10.11, 1.749], [8.511, 1.338, 3.039], [1.167, 3.356, 4.35], [4.077, 9.016, 10.259], [0.009, 5.414, 4.994], [5.479, 0.753, 6.183], [9.039, 6.36, 9.577], [8.443, 0.337, 5.829], [10.489, 7.594, 7.446], [0.396, 4.808, 11.025], [6.137, 0.88, 3.944], [3.997, 10.362, 8.037], [9.546, 4.912, 7.683], [10.184, 10.75, 1.819], [8.778, 0.84, 0.0], [7.905, 9.424, 1.004], [1.325, 3.862, 7.118], [8.37, 3.373, 9.748], [7.75, 9.939, 3.377], [8.202, 6.993, 0.913], [3.661, 4.837, 6.852], [3.259, 2.257, 6.095], [5.24, 0.135, 10.223], [5.92, 5.598, 5.392], [5.16, 3.188, 4.081], [8.683, 6.726, 3.716], [1.351, 9.489, 2.687], [1.867, 9.506, 0.106], [9.107, 10.013, 8.021], [3.121, 2.172, 3.085], [6.768, 8.046, 9.942], [4.428, 7.827, 6.823], [6.505, 5.235, 10.168], [1.749, 6.594, 6.284], [0.414, 1.128, 3.519], [7.698, 3.48, 4.543], [5.331, 9.45, 4.737], [6.532, 9.926, 7.181], [1.927, 1.593, 8.741], [6.077, 7.599, 2.705], [1.922, 8.473, 8.211], [10.268, 4.929, 2.512], [3.896, 5.24, 1.217], [5.5, 3.214, 1.716], [10.726, 1.817, 6.004], [2.51, 9.081, 5.445], [2.172, 6.9, 11.122], [3.873, 1.56, 0.448], [10.83, 2.608, 1.395], [10.126, 1.279, 8.529], [7.205, 0.956, 8.695]], "Ta": [[5.007, 6.125, 7.063], [1.86, 4.841, 5.606], [10.647, 6.554, 3.578], [1.061, 8.419, 6.444], [1.416, 1.91, 2.032], [2.243, 5.015, 0.054], [3.503, 10.634, 0.195], [9.987, 0.272, 6.956]], "Te": [[5.65, 1.929, 0.021], [5.539, 6.782, 10.663], [10.582, 2.614, 4.344], [8.655, 8.254, 10.709], [9.753, 4.142, 0.911], [7.686, 4.95, 5.737], [10.685, 6.098, 8.576], [10.798, 9.888, 3.421], [3.634, 9.278, 3.868], [7.948, 8.648, 7.408]], "Ti": [[8.649, 1.596, 9.539], [7.818, 4.849, 8.789], [3.675, 8.619, 8.515], [8.415, 0.082, 1.642]]}}, "run_times": ["melt and quench on the learned potential PET-MAD-S 1.6 (with VASP's single points, to correct its pressure), 6 runs (98 to 102 atoms): 6,983 to 10,929 s each on 4 vCPUs (AMD EPYC, Intel Xeon).", "r²SCAN+rVV10 relaxation in VASP, 6 runs (98 to 102 atoms): 693 to 5,719 s each on 16 vCPUs (AMD EPYC, Intel Xeon).", "r²SCAN response to a field in VASP, 4 runs (98 to 102 atoms): 1,352 to 3,271 s each on 16 vCPUs (AMD EPYC, Intel Xeon).", "r²SCAN+rVV10 force constants in VASP, 4 runs (98 to 102 atoms): 639 to 999 s each on 16 vCPUs (AMD EPYC, Intel Xeon).", "r²SCAN+rVV10 elastic constants in VASP, 6 runs (98 to 102 atoms): 1,157 to 1,845 s each on 16 vCPUs (AMD EPYC).", "HSE06 levels in VASP, 4 runs (98 to 102 atoms): 245 to 295 s each on 16 vCPUs (AMD EPYC, Intel Xeon).", "r²SCAN optical spectrum in VASP, 4 runs (98 to 102 atoms): 737 to 1,190 s each on 16 vCPUs (AMD EPYC, Intel Xeon).", "r²SCAN response to a field in VASP (again, by damped steps, as the Born charges had missed their sum rule), 3 runs (98 to 102 atoms): 2,145 to 5,924 s each on 16 vCPUs (AMD EPYC, Intel Xeon)."]}